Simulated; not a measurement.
{"subject": "Segregation of Ag in place of Rh to the Σ3 (112)[1-10] symmetric tilt boundary of RhAl (CsCl type)", "series": ["Guests in place of Rh at the Σ3 (112)[1-10] symmetric tilt boundary of RhAl (CsCl type), in which the guest changes", "Ag in place of Rh at the grain boundaries of RhAl (CsCl type), in which the boundary changes"], "method": "Plane-wave PAW r²SCAN, at a cutoff of 450 eV, with no spin–orbit coupling, zero-point energy or entropy. The periodic cell has 192 sites and one guest for every 0.87 nm² of the boundary, 9.9 Å from its images. Its size is fixed, and its second boundary, whose atoms are held, is 14.8 Å away. The learned potential PET-MAD proposed forms at the boundary from 30 starts. r²SCAN relaxed 3 of those forms, mostly the likeliest to be lowest. The perfect crystal, in a cell of 128 sites, was searched likewise. Throughout, the perfect crystal included, the guest replaces one Rh atom. It may prefer another sort of site, which isn't compared here. A guest beside a vacancy wasn't tried, and a large one may lie lower there. Relaxations ran to 0.015 eV/Å, looser than the program's default, on 4 k-points with a Gaussian smearing of 0.25 eV. Each energy is a single point on 22 k-points, at a smearing of 0.15 eV, with a search for lower electronic states, extrapolated to no smearing. In those the program solves a few k-points and interpolates to the rest, which isn't its default, and the search's trials take a coarser mesh. The other cells' meshes are about as dense. The other methods are such single points on r²SCAN's lowest structures, scaled to their own volume of RhAl: PBEsol (360 eV, lengths × 0.9977) and RPBE (360 eV, lengths × 1.0142). Neighbours are an element's atoms up to 1.25 times as far as its nearest. A segregation energy is a form's energy less that of the guest's lowest form in the perfect crystal, so a negative one means that the boundary binds it. Whether the guest would dissolve or precipitate isn't tested.", "known_errors": "In our tests on 6 cases in conducting compounds, twice the area moved the lowest segregation energy by 0.03 eV on average (3% of the mean size, and at most 0.05 eV), and the change in the work of separation by 0.02 eV on average (2% of the mean size, and at most 0.03 eV). Harder searches on other potentials found a form over 0.05 eV lower, in the bulk or at the boundary, in 1 of 20 random cases, and on the faces in 1 of 20. The wider cells were of NiAl, RuAl and TiN, the searches were in those, ZrN and TaN, and neither had a silicide or an antisite.", "lab_check": "Too few measurements could be compared to pass or fail our segregation energies in conducting compounds. Against the only one, a loosely measured free energy in NiAl, r²SCAN bound the guest too strongly, by 438% of the measured size.", "clean_boundary": {"method": "r²SCAN", "crystal": "CsCl type", "sigma": 3, "disorientation_deg": 60.0, "energy_J_m2": 0.646, "excess_volume_A": 0.18, "work_of_separation_J_m2": 3.93, "roomiest_hole_radius_A": 1.9, "roomiest_hole_radius_in_the_bulk_A": 1.67, "repeat_in_coincidence_cells": 1, "found_by": "A search of 1,212 trials on interatomic potentials, ranked by the learned PET-MAD, varied the grains' slide, the boundary's number of atoms and its repeat, at the crystal's composition. r²SCAN relaxed the lowest candidates, and this is the lowest of those that ended soundly, or the simplest that ties with it."}, "in_the_perfect_crystal": [{"form": "in place of Rh", "r²SCAN": {"site_without_the_guest": {"neighbours": "8 Al at a mean 2.58 Å and 6 Rh at a mean 2.98 Å", "Voronoi_volume_A3": 13.2}, "guest_to_neighbours_A": {"Al": [2.64, 2.64, 2.64, 2.64, 2.64, 2.64, 2.64, 2.64], "Rh": [2.98, 2.98, 2.98, 2.98, 2.98, 2.98]}, "guest_Voronoi_volume_A3": 13.9, "largest_move_of_the_host_A": 0.06, "guest_Bader_charge_e": -1.13}}], "at_the_boundary": [{"form": "in place of Rh, 1.4 Å from the plane", "such_places_per_nm2": 9.2, "r²SCAN": {"site_without_the_guest": {"neighbours": "7 Al at a mean 2.58 Å and 6 Rh at a mean 2.95 Å", "Voronoi_volume_A3": 13.7}, "guest_to_neighbours_A": {"Al": [2.61, 2.62, 2.63, 2.63, 2.68, 2.72, 2.72], "Rh": [2.72, 2.95, 2.95, 2.98, 3.04, 3.04]}, "guest_Voronoi_volume_A3": 14.6, "largest_move_of_the_host_A": 0.1, "guest_Bader_charge_e": -0.97, "segregation_energy_eV": -1.0}}, {"form": "in place of Rh, on the plane (the roomiest site)", "such_places_per_nm2": 4.6, "r²SCAN": {"site_without_the_guest": {"neighbours": "8 Al at a mean 2.62 Å and 6 Rh at a mean 3.04 Å", "Voronoi_volume_A3": 14.0}, "guest_to_neighbours_A": {"Al": [2.61, 2.68, 2.7, 2.7, 2.74, 2.74, 2.74, 2.74], "Rh": [3.0, 3.0, 3.0, 3.0, 3.03, 3.03]}, "guest_Voronoi_volume_A3": 14.9, "largest_move_of_the_host_A": 0.1, "guest_Bader_charge_e": -1.07, "segregation_energy_eV": -0.65}}, {"form": "in place of Rh, 2.5 Å from the plane (the tightest site)", "such_places_per_nm2": 9.2, "r²SCAN": {"site_without_the_guest": {"neighbours": "8 Al at a mean 2.58 Å and 6 Rh at a mean 2.98 Å", "Voronoi_volume_A3": 13.3}, "guest_to_neighbours_A": {"Al": [2.62, 2.62, 2.62, 2.66, 2.67, 2.67, 2.68, 2.71], "Rh": [2.92, 2.92, 2.99, 2.99, 3.03, 3.05]}, "guest_Voronoi_volume_A3": 14.1, "largest_move_of_the_host_A": 0.1, "guest_Bader_charge_e": -1.05, "segregation_energy_eV": -0.28}}], "lowest_form": {"segregation_energy_eV": {"r²SCAN": -1.0, "PBEsol": -0.93, "RPBE": -0.9}, "agreement": "The methods agree on the sign. In r²SCAN, PBEsol and RPBE the boundary binds the guest. They span 0.10 eV, or 10% of the largest."}, "cohesion": {"method": "The cell is parted at the weakest cut that was found for the clean boundary (others may be as weak) by 13 Å of vacuum, with a dipole correction, and relaxed. The change in the work of separation is the guest's energy on the faces less that in its lowest form at the boundary (Rice and Wang's measure), so a positive one strengthens it and a negative one embrittles it. This is ideal brittle parting, with no plasticity, and it matters only as far as the guest gathers there. r²SCAN relaxed 3 of the potential's forms on the faces.", "lab_check": "Too few measurements could be compared to pass or fail our changes to cohesion in conducting compounds. r²SCAN had the right sign for 0 of 2 guests that mechanical tests find to strengthen NiAl's boundaries, or for 2 of 2 with the guest left where the cut finds it. No other compound was checked.", "with_the_guest_in_its_lowest_form_on_or_just_under_either_face": {"form": "in place of Rh, 0.2 Å beyond the outermost plane of a face that ends in Al and Rh", "r²SCAN": {"site_without_the_guest": {"neighbours": "5 Al at a mean 2.50 Å and 3 Rh at a mean 2.93 Å"}, "guest_to_neighbours_A": {"Al": [2.61, 2.64, 2.64, 2.67, 2.77], "Rh": [2.95, 2.95, 3.09]}, "largest_move_of_the_host_A": 0.11, "guest_Bader_charge_e": -0.84, "change_in_work_function_eV": -0.03, "segregation_energy_eV": -2.11}, "change_in_work_of_separation_eV_per_guest": {"r²SCAN": -1.11, "PBEsol": -1.11, "RPBE": -1.03}, "at_this_coverage": {"r²SCAN": {"J_m2": -0.2, "percent_of_the_clean_work": -5.2}}, "agreement": "The methods agree on the sign. In r²SCAN, PBEsol and RPBE it lowers the work of separation of the boundary. They span 0.08 eV, or 7% of the largest."}, "with_the_guest_left_where_that_cut_finds_it": "the same form"}, "structure": {"about": "The lowest form at the boundary, relaxed in r²SCAN, in Å, from the guest outwards. The boundary is normal to z.", "cell": [[8.425, 5.159, 0.0], [-8.425, 5.159, 0.0], [0.0, 0.0, 29.547]], "atoms": "Ag 0.00 0.00 0.00; Al 0.00 -0.86 -2.46; Al 2.16 0.89 -1.19; Al -2.16 0.89 -1.19; Al 0.00 2.63 -0.01; Al 0.00 -2.68 -0.02; Rh 0.00 -0.01 2.72; Al -2.18 -0.88 1.37; Al 2.18 -0.88 1.37; Rh 2.09 -1.72 -1.19; Rh -2.09 -1.72 -1.19; Rh 0.00 1.73 -2.43; Rh -2.13 1.72 1.32; Rh 2.14 1.72 1.32; Al 0.00 2.55 2.67; Al 0.00 -2.59 2.66; Rh 2.10 0.02 -3.64; Rh -2.10 0.02 -3.64; Rh 2.11 3.44 -1.19; Rh -2.11 3.44 -1.20; Rh 4.21 0.00 -0.06; Rh -4.21 0.00 -0.06; Rh 0.00 -3.42 -2.46; Rh -2.10 -3.45 1.32; Rh 2.10 -3.45 1.32; Al 2.10 0.88 3.80; Al -2.11 0.88 3.80; Rh 2.11 -1.72 3.84; Rh -2.11 -1.72 3.84; Al 2.10 -2.56 -3.63; Al -2.11 -2.56 -3.63; Al 4.21 -0.85 -2.41; Al -4.21 -0.85 -2.41; Al 0.00 0.89 -4.86; Al 2.10 2.60 -3.63; Al -2.11 2.60 -3.63; Al 4.22 2.57 -0.02; Al 0.00 4.31 -2.42; Al -4.22 2.57 -0.02; Rh 4.23 0.01 2.71; Rh -4.23 0.01 2.71; Al 0.00 -0.84 5.06; Rh 0.00 5.15 -0.06; Rh 0.00 -1.70 -4.88; Rh 4.22 1.74 -2.47; Rh -4.22 1.74 -2.47; Rh 0.00 1.75 5.11; Rh 2.10 3.44 3.84; Rh -2.10 3.44 3.84; Al 4.21 2.57 2.67; Al -4.21 2.57 2.67; Rh 0.00 -5.16 2.70; Rh 0.00 3.47 -4.86; Rh 0.00 -3.41 5.10; Al 6.31 0.87 -1.16; Al 0.00 -4.28 -4.86; Al -6.31 0.87 -1.17; Al 2.10 -0.83 -6.07; Al -2.11 -0.83 -6.07; Al 4.21 0.88 -4.86; Al -4.22 0.88 -4.86; Al -6.31 -0.87 1.33; Al 6.31 -0.87 1.33; Rh 2.10 0.02 6.28; Rh -2.11 0.02 6.28; Al 4.21 -0.84 5.06; Al -4.22 -0.84 5.06; Rh 4.21 -1.69 -4.86; Al 0.00 4.32 5.05; Rh -4.21 -1.69 -4.86; Rh 2.10 1.75 -6.07; Rh -2.11 1.75 -6.07; Rh 4.21 1.74 5.10; Rh -4.21 1.74 5.10; Al 2.10 -2.55 6.27; Al -2.11 -2.55 6.27; Al 2.10 2.61 6.27; Al -2.11 2.61 6.27; Rh 2.10 -3.41 -6.07; Rh -2.11 -3.41 -6.07; Rh -0.01 0.03 -7.28; Rh 6.32 0.02 -3.64; Rh -6.32 0.02 -3.64; Al 6.33 0.88 3.81; Al -6.33 0.87 3.81; Al 0.00 0.89 7.50; Rh 0.00 -1.69 7.50; Al -0.01 -2.55 -7.29; Al -0.01 2.62 -7.28; Rh 0.00 3.47 7.50; Rh 4.21 0.03 -7.28; Rh -4.22 0.03 -7.28; Al 0.00 -4.27 7.50; Al 4.21 0.89 7.50; Al -4.22 0.89 7.50; Rh 4.21 -1.69 7.50; Rh -4.22 -1.69 7.50; Al 4.21 -2.54 -7.28; Al -4.22 -2.54 -7.28; Al 6.31 -0.83 -6.07; Al -6.32 -0.83 -6.07; Al 2.10 0.90 -8.51; Al -2.11 0.90 -8.51; Rh -0.01 -5.13 -7.28; Rh 6.32 0.03 6.28; Rh -6.32 0.03 6.28; Rh 2.10 -1.68 -8.50; Rh -2.11 -1.68 -8.50; Al 2.10 -0.83 8.71; Al -2.11 -0.83 8.71; Rh 2.10 1.75 8.71; Rh -2.11 1.75 8.71; Rh 2.10 3.48 -8.50; Rh -2.11 3.48 -8.50; Rh 2.10 -3.40 8.71; Rh -2.11 -3.40 8.71; Al -0.01 -0.81 -9.73; Rh -0.01 1.76 -9.68; Rh -0.01 0.03 9.92; Al -0.01 -2.54 9.92; Rh -0.01 -3.40 -9.68; Al -0.01 2.62 9.92; Al 4.20 -0.81 -9.73; Al 6.31 0.90 -8.51; Al -4.22 -0.81 -9.73; Al -6.33 0.90 -8.51; Al -0.01 4.35 -9.73; Rh 4.20 1.76 -9.68; Rh -4.22 1.76 -9.68; Rh 4.21 0.03 9.92; Rh -4.22 0.03 9.92; Al 6.31 -0.83 8.71; Al -6.32 -0.83 8.71; Al 4.21 -2.54 9.92; Al -4.22 -2.54 9.92; Rh 2.10 0.06 -10.94; Rh -2.11 0.06 -10.94; Rh -0.01 -5.13 9.92; Al 2.10 0.90 11.15; Al -2.11 0.90 11.15; Al 2.10 -2.53 -10.97; Al -2.12 -2.53 -10.97; Rh 2.10 -1.68 11.14; Rh -2.11 -1.68 11.14; Al 2.10 2.63 -10.97; Al -2.11 2.63 -10.97; Rh 2.10 3.48 11.14; Rh -2.11 3.48 11.14; Al -0.01 0.94 -12.11; Rh -0.01 -1.66 -12.08; Al -0.01 -0.81 12.37; Rh -0.01 1.76 12.32; Rh -0.01 3.50 -12.08; Rh 6.31 0.06 -10.94; Rh -6.33 0.06 -10.94; Rh -0.01 -3.40 12.32; Al -0.01 -4.22 -12.11; Al 6.31 0.90 11.15; Al -6.33 0.90 11.15; Al 4.20 0.94 -12.11; Al -4.22 0.94 -12.11; Rh 4.20 -1.66 -12.08; Rh -4.22 -1.66 -12.08; Al 4.20 -0.81 12.37; Al -4.22 -0.81 12.37; Al -0.01 4.35 12.37; Rh 4.20 1.76 12.32; Rh -4.22 1.76 12.32; Al 2.10 -0.79 -13.45; Al -2.12 -0.79 -13.45; Rh 2.10 1.80 -13.45; Rh -2.12 1.80 -13.45; Rh 2.10 0.07 13.58; Rh -2.11 0.07 13.58; Al 2.10 -2.53 13.61; Al -2.11 -2.53 13.61; Al 2.10 2.63 13.61; Rh 2.10 -3.36 -13.45; Al -2.11 2.63 13.61; Rh -2.12 -3.36 -13.45; Al -0.01 0.94 14.75; Rh -0.01 -1.66 14.72; Al 6.31 -0.79 -13.45; Al -6.33 -0.79 -13.45; Rh 6.31 0.06 13.58; Rh -6.33 0.06 13.58; Rh -0.01 3.50 14.72; Al -0.01 -4.22 14.75; Al 4.20 0.94 14.75; Al -4.22 0.94 14.75; Rh 4.20 -1.66 14.72; Rh -4.22 -1.66 14.72"}, "run_times": ["relaxations with the learned potential PET-MAD, which propose the guest's sites, 3 runs (128 to 192 atoms): 72 to 135 s each on 16 vCPUs (AMD EPYC, Intel Xeon).", "r²SCAN relaxation, 7 runs (128 to 192 atoms): 104 to 1,218 s each on 8 vCPUs (AMD EPYC, Intel Xeon).", "r²SCAN single point, with a search for lower electronic states, in the DFT code, 3 runs (128 to 192 atoms): 32 to 71 s each on one H100.", "r²SCAN single point, with a search for lower electronic states, in the DFT code, 4 runs (128 to 192 atoms): 274 to 3,496 s each on 16 vCPUs (AMD EPYC, Intel Xeon, Intel Xeon 6975P-C).", "PBEsol stresses of the perfect crystal, for its lattice, in the DFT code (2 atoms): 10 s on 16 vCPUs (AMD EPYC).", "PBEsol single point, with a search for lower electronic states, in the DFT code, 2 runs (128 to 192 atoms): 118 to 305 s each on 16 vCPUs (AMD EPYC, Intel Xeon).", "PBEsol single point, with a search for lower electronic states, in the DFT code, 4 runs (128 to 192 atoms): 21 to 30 s each on one H100.", "RPBE stresses of the perfect crystal, for its lattice, in the DFT code (2 atoms): 8 s on 16 vCPUs (AMD EPYC).", "RPBE single point, with a search for lower electronic states, in the DFT code, 2 runs (128 to 192 atoms): 79 to 640 s each on 16 vCPUs (Intel Xeon).", "RPBE single point, with a search for lower electronic states, in the DFT code, 2 runs (128 to 192 atoms): 17 to 28 s each on one H200.", "r²SCAN single point, with a search for lower electronic states, in the DFT code, 2 runs (192 atoms): 46 to 66 s each on one H200.", "r²SCAN relaxation, 2 runs (192 atoms): 16 to 22 s each on one H100.", "r²SCAN relaxation, 3 runs (192 atoms): 221 to 414 s each on 16 vCPUs (Intel Xeon).", "RPBE single point, with a search for lower electronic states, in the DFT code, 2 runs (192 atoms): 36 to 38 s each on one H100."]}